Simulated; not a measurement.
{"formula": "Cs3K2AuSb2", "space_group": "R-3m", "property": "electric field gradients and quadrupole couplings", "method": {"name": "r²SCAN+rVV10", "program": "dft", "known_error": "These runs use's own PAW data, which differ from the ground state's."}, "notes": ["The gradients are for atoms at rest. Vzz is the tensor's principal value of largest size. A coupling is the size of eQVzz/h, for the isotope's tabulated quadrupole moment Q (Stone, IAEA, INDC(NDS)-0833, 2021). A site's number counts its element's sites in the structure's order.", "Spin–orbit coupling is left out, which can move the gradients at and beside Au and Sb. In our tests it moved some heavy elements' by next to nothing, and Bi's in Bi₂Se₃ by over half.", "The remaining notes are on the crystal's structure and ground state.", "The gap in r²SCAN+rVV10 is typically 20 to 30% too narrow, by our tests.", "With spin–orbit coupling a gap in r²SCAN+rVV10 is usually too narrow, so it needn't be nearer the real one than the gap without."], "structure": {"cell": {"a": 6.179, "c": 29.05}, "sites": [["Cs", "3a", 0, 0, 0], ["Cs", "6c", 0, 0, 0.1386], ["K", "6c", 0, 0, 0.2852], ["Au", "3b", 0, 0, 0.5], ["Sb", "6c", 0, 0, 0.4083]], "relaxed_in": "r²SCAN+rVV10", "starting_structure": "a calculated one from the Open Quantum Materials Database"}, "values": {"sites": {"Cs1": {"Vzz_1e21_V_per_m2": 2.0, "asymmetry": 0.0, "isotope": "133Cs", "quadrupole_coupling_size_MHz": 0.165, "highest_NQR_line_MHz": 0.035}, "Cs2": {"Vzz_1e21_V_per_m2": 8.32, "asymmetry": 0.0, "isotope": "133Cs", "quadrupole_coupling_size_MHz": 0.69, "highest_NQR_line_MHz": 0.148}, "K": {"Vzz_1e21_V_per_m2": 1.11, "asymmetry": 0.0, "isotope": "39K", "quadrupole_coupling_size_MHz": 1.62, "highest_NQR_line_MHz": 0.81}, "Au": {"Vzz_1e21_V_per_m2": -52.9, "asymmetry": 0.0, "Vzz_axis": "along c (towards a neighbouring Sb)", "isotope": "197Au", "quadrupole_coupling_size_MHz": 699, "highest_NQR_line_MHz": 350}, "Sb": {"Vzz_1e21_V_per_m2": 13.7, "asymmetry": 0.0, "isotope": "121Sb", "quadrupole_coupling_size_MHz": 180, "highest_NQR_line_MHz": 53.9}}}, "ground_state": {"method": "r²SCAN+rVV10", "program": "dft", "energy_above_hull_meV_per_atom": 0, "magnetic_order": "none"}, "notes_on_the_results": {"notes": ["By Löwdin's projections in the DFT code, Au's d orbitals hold 9.70 electrons, and dxy + dx²−y² − (dxz + dyz)/2 − dz² is +0.12, with z along the axis of Vzz. These counts move charge from anions to cations, so they compare only between sites with like neighbours, and to about 0.03 electron. A positive imbalance makes Vzz more positive, but uneven p orbitals, which aren't counted, often outweigh it.", "The gradient at Au is less sure than the known error says. Those of linear gold(I) were 11 to 38% too small, and those of square-planar gold(III) up to 1.9 mm/s off, most of all where the measured one is near zero."]}, "run_times": {"this_property": ["r²SCAN+rVV10 single point with electric field gradients (8 atoms, 108 k-points): 19 s on 4 vCPUs (Intel Xeon).", "r²SCAN+rVV10 single point (8 atoms, 108 k-points): 31 s on 4 vCPUs (Intel Xeon).", "Together these used 3.3 vCPU-minutes."]}}